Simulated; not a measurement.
{"formula": "Sc2CS", "space_group": "R-3m", "property": "relaxed structure and formation energy", "method": {"name": "r²SCAN", "program": "dft", "known_error": "On compounds other than oxides and halides in our tests, it missed measured formation enthalpies by 0.06 eV per atom and volumes by 1.6% on average. Its competing phases and elements may have used any of our builds. Put on one zero, their energies agreed within 0.13 meV per atom in nine of ten, but about one magnetic run in fifty ended in another state."}, "notes": ["A learned potential took the relaxation's first steps, and DFT finished it. No distortion of lower symmetry was looked for, except any that an order of spins or orbitals brings, so the crystal may be unstable against one.", "The hull is built from a list of measured and predicted phases of these elements, in the same method. Most of those were relaxed by a learned potential and then loosely by DFT, which in a few left the potential's cell as it was.", "In our tests the cohesive energies of 22 transition metals missed by 0.4 eV per atom on average, and a compound carries its elements' errors in proportion.", "The formation energy is relative to hcp Sc (ferromagnetic in r²SCAN, unlike the real metal; the moments lower that metal by about 40 meV per Sc atom), graphite and orthorhombic S₈.", "Our list of phases has no other structure of this formula, so none was compared."], "caution": "Some of these results are doubtful; see the notes after them.", "values": {"formation_energy_eV_per_atom": -1.551, "energy_above_hull_meV_per_atom": 0, "cohesive_energy_eV_per_atom": 6.21, "band_gap_eV": 0.0, "states_at_fermi_level_per_eV_per_atom": 0.03, "unenhanced_sommerfeld_coefficient_mJ_per_K2_per_mol_of_atoms": 0.06, "density_g_per_cm3": 3.65, "volume_Å3_per_atom": 15.26, "magnetic_order": "none", "dimensions_of_bonding": 3, "is_polar": false, "nearest_neighbours_Å": {"Sc–C": 2.34, "Sc–S": 2.64}, "neighbours": {"Sc": "3 C at 2.34 Å, 3 S at 2.64 Å and 9 Sc (3 at 3.16 and 6 at 3.45 Å) [ScC₃S₃ octahedron, angles 82 to 95°]", "C": "6 Sc at 2.34 Å", "S": "6 Sc at 2.64 Å"}, "lowest_mixture_of_other_formulas": [{"formula": "Sc3CS2", "space_group": "C2/m", "share_of_atoms": 0.625, "formation_energy_eV_per_atom": -1.777, "structure_is_by_analogy": true}, {"formula": "Sc6C3S2", "space_group": "C2/m", "share_of_atoms": 0.229, "formation_energy_eV_per_atom": -1.3, "structure_is_from": "Alexandria"}, {"formula": "Sc3C4", "space_group": "P4/mnc", "share_of_atoms": 0.146, "formation_energy_eV_per_atom": -0.554, "structure_is_from": "the Materials Project"}], "energy_above_that_mixture_meV_per_atom": -62}, "structure": {"cell": {"a": 3.452, "c": 17.735}, "sites": [["Sc", "6c", 0, 0, 0.2643], ["C", "3a", 0, 0, 0], ["S", "3b", 0, 0, 0.5]], "relaxed_in": "r²SCAN", "before_relaxation": {"source": "a calculated one from the Alexandria database", "space_group": "R-3m", "cell": {"a": 3.456, "c": 17.77}, "sites": [["Sc", "6c", 0, 0, 0.2642], ["C", "3a", 0, 0, 0], ["S", "3b", 0, 0, 0.5]]}}, "notes_on_the_results": {"notes": ["The states at the Fermi level are averaged over about 0.1 eV. Its bands overlap so little that this average may be what gives it most of them, so they and the Sommerfeld coefficient are only rough.", "Through its 3 C and 3 S, Sc shares edges with 12 Sc, and corners with 6 Sc (Sc–C/S–Sc 180°).", "The relaxed crystal is itself among the listed phases, one from Alexandria.", "No lower state came from starting with parallel spins.", "It has no gap, as the valence and conduction bands overlap, by at least 0.14 eV.", "Its bands, in r²SCAN, touch or overlap only slightly, and that functional can close a real gap."]}, "run_times": {"relaxation_and_ground_state": ["The learned potential PET-MAD, first guess at the structure, which DFT may not use (4 atoms): 9 s on 4 vCPUs (Intel Xeon).", "r²SCAN single point, 4 runs (4 atoms): from 6 s (500 k-points, light settings) to 8 s (196 k-points, spin-polarised) on 4 vCPUs (AMD EPYC), summing to 28 s.", "r²SCAN relaxation (4 atoms, 784 k-points, 5 steps): 8 s on 4 vCPUs (AMD EPYC).", "r²SCAN relaxation (4 atoms, 4,000 k-points, 3 steps): 12 s on 16 vCPUs (AMD EPYC).", "r²SCAN single point with band energies, 2 runs (4 atoms, 864 k-points): 7 s (bands at 8 k-points) and 11 s (bands at 396 k-points) on 4 vCPUs (AMD EPYC).", "r²SCAN single point with band energies (4 atoms, 864 k-points, bands at 1,258 k-points): 11 s on 16 vCPUs (AMD EPYC).", "Together these used 10 vCPU-minutes."]}}